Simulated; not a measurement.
{"formula": "Co2FeSi", "space_group": "Fm-3m", "property": "relaxed structure and ground state", "method": {"name": "PBEsol", "program": "VASP 6.6.1", "in_general": "The crystal is relaxed with density functional theory in VASP, a plane-wave PAW code, using PBEsol, a GGA functional, with spin. DFT starts from a learned potential's guess (PET-MAD or PET-OMat) where that lies near the starting structure, and from the starting structure too where the guess goes far. A few collinear magnetic orders are tried wherever a moment survives, and the relaxation keeps the starting symmetry unless such an order lowers it. All this is at 0 K, for perfectly ordered crystals, without zero-point energy, spin–orbit coupling, a Hubbard U or long-range dispersion forces. VASP gives the energies, forces and stresses, and our own optimiser moves the atoms and the cell, with the stress corrected for the finite cutoff."}, "values": {"volume_Å3_per_atom": 10.69, "density_g_per_cm3": 7.83, "formation_energy_eV_per_atom": -0.386, "band_gap_eV": 0.0, "magnetic_order": "ferromagnetic", "net_spin_moment_μB_per_formula_unit": 5.3, "largest_atomic_spin_moment_μB": 2.68}, "structure": {"cell": {"a": 5.552}, "sites": [["Co", "8c", 0.25, 0.25, 0.25], ["Fe", "4a", 0, 0, 0], ["Si", "4b", 0.5, 0.5, 0.5]], "relaxed_in": "PBEsol", "starting_structure": "a calculated one from the Materials Project", "before_relaxation": {"space_group": "Fm-3m", "cell": {"a": 5.599}, "sites": [["Co", "8c", 0.25, 0.25, 0.25], ["Fe", "4a", 0, 0, 0], ["Si", "4b", 0.5, 0.5, 0.5]]}}, "notes_on_the_results": {"notes": ["Relaxed Co₂FeSi: space group Fm-3m, 4 atoms in the primitive cell, 10.69 Å³ per atom, 7.83 g/cm³", "Neighbours: Co has 4 Fe at 2.40 Å, 4 Si at 2.40 Å and 6 Co at 2.78 Å. Fe has 8 Co at 2.40 Å and 6 Si at 2.78 Å. Si has 8 Co at 2.40 Å and 6 Fe at 2.78 Å. The shortest Fe–Fe distance is 3.93 Å and Si–Si 3.93 Å.", "Formation energy: −0.386 eV per atom, from ferromagnetic hcp Co (space group P6_3/mmc), hcp Fe (space group P6_3/mmc, antiferromagnetic in PBEsol, unlike the real metal; PBEsol puts this form 36 meV per atom lower than bcc Fe) and Si (space group Fd-3m).", "Magnetism: ferromagnetic, with a net moment of 5.30 μB per formula unit (μ₀M = 1.444 T). The moments within atomic spheres, whose radii are about 0.4 of each atom's shortest bond and so grow with it, are Co 1.31, Fe 2.68 μB.", "This is the lowest state found from nine collinear starts. On the structure relaxed from parallel spins, rougher runs with fewer k-points give the states these energies in meV per Co or Fe atom, by the share of pairs that are opposed: parallel, 0; 1/4 of Co–Fe at 2.40 Å and 1/3 of Co–Co at 2.78 Å (0.9 μB on Co), +75; 1/4 of Co–Fe at 2.40 Å and half of Co–Co at 2.78 Å (0.9 μB on Co), +85. With each relaxed and with the full k-points, the best other state of short period lies 76 meV per Co or Fe atom higher. An order that turns over less often, as with two layers up and two down, or unevenly, as with one spin in four, lies closer to parallel spins, at +63 meV per Co or Fe atom with the full k-points, but isn't counted as the best other state. The list leaves out further states, from +121 up.", "Band gap (PBEsol): none, so it is a metal. The density of states at the Fermi level, averaged over about 0.1 eV, is 0.93 per eV per atom. Its spin polarisation is 61%, in favour of the minority spin."]}, "run_times": {"this_calculation": ["VASP, PBEsol single point, 10 runs: from 13 s (4 atoms, 8×8×8 k-mesh, light settings) to 6.2 min (8 atoms, 256 k-points, spin-polarised, light settings) on 16 vCPUs, summing to 16 min.", "VASP, PBEsol single point, 2 runs (16 atoms, spin-polarised): 3.2 min (128 k-points, light settings) and 4.5 min (280 k-points) on 32 vCPUs.", "The learned potential PET-OMat, finite-difference Hessian to precondition DFT's relaxation, 6 runs: from 6 s (4 atoms) to 10 s (8 atoms) on 4 vCPUs, summing to 46 s.", "VASP, PBEsol relaxation, 5 runs (spin-polarised): from 32 s (4 atoms, 432 k-points, 2 steps) to 12 min (8 atoms, 216 k-points, 6 steps) on 16 vCPUs, summing to 21 min.", "VASP, PBEsol relaxation (16 atoms, 108 k-points, spin-polarised, 6 steps): 15 min on 32 vCPUs (Intel Xeon).", "VASP, PBEsol single point with band energies (4 atoms, 14×14×14 k-mesh, bands at 108 k-points, spin-polarised): 58 s on 16 vCPUs (AMD EPYC).", "Together these used 22 vCPU-hours."]}}